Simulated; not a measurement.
{"material": "amorphous SiO₂/largely crystalline HfO₂ with an oxide layer of 50% Ca and 50% Sn", "family": "dipole layers between amorphous silica and largely crystalline hafnia", "design": {"dopant": "Sn", "codopant": "Ca", "share": 50}, "added_cations_1e14_per_cm2": {"Ca": 3.63, "Sn": 3.63}, "method": "Learned potentials made this structure. NEP89 quenched the two films, and PET-MAD relaxed them, and then, with every mass set to 25 u, melted the middle of the stack at 5000 K, held it at 3200 K for 4.5 ps, cooled it to 1400 K in 9 ps and then to 100 K, and relaxed it. r²SCAN at 500 eV (PAW, Γ point, dipole correction) then relaxed it for up to 12 steps, towards 0.12 eV/Å. Atoms tagged 0 stayed where the potentials put them, and those tagged 2 moved as one body. The undoped stacks' and crystalline oxides' values were calculated beforehand in the DFT code, with the same PAW files. A threshold shift is the vacuum step of a blank, which is the same stack with a layer of HfO₂, less this stack's.", "check_against_measurements": "This method missed its check: for six elements, differences between mean shifts were 0.32 V off, where 0.25 was allowed and predicting no change gives 0.44. That supports a large change's direction, and not its size. The other quantities are unchecked. No measured shift was compared for Ca. No measured shift was compared for Sn.", "limits": "There is no silicon channel, gate metal or fixed charge, and the layer was put at the interface by hand. The potentials have no explicit long-range electrostatics. PET-MAD's energies favour large dipoles more than r²SCAN's do, so it probably exaggerates differences between layers. The slab's free faces can set its gap. The melt's height is fixed by an assumed volume for each oxide, which the added thickness mostly repeats.", "note": "This is one small glass. Its step scatters from glass to glass by 0.6 to 1.2 V, depending on the layer, so only the mean of many is a prediction. A state's shares are as the DFT code divides it among the atoms, and another division would give other shares.", "zero_of_the_shifts": "The blank only adds HfO₂ to HfO₂, which should shift nothing, yet its vacuum step lies 0.26 ± 0.05 V from that of the stack with no layer, for an unknown cause. So the zero of these shifts is unsure by about that much, and those from the blank were mostly more negative than the measured ones.", "threshold_shift_of_all_cells_V": {"mean": -0.522, "standard_error": 0.074, "cells": 123, "mean_from_the_stack_with_no_layer": -0.273}, "r2SCAN": {"vacuum_step_hafnia_less_silica_eV": -1.976, "slab_gap_eV": 3.281, "highest_filled_state_shares": {"O": 0.95, "Si": 0.04, "Hf": 0.0, "Ca": 0.01, "Sn": 0.01}, "lowest_empty_state_shares": {"O": 0.6, "Si": 0.03, "Hf": 0.09, "Ca": 0.01, "Sn": 0.27}, "threshold_shift_V": 0.199, "largest_force_left_eV_per_angstrom": 0.706, "dopants": {"Ca": {"effective_coordination_number": 5.61, "oxygen_bond_angstrom": 2.384, "share_of_its_oxygens_on_Si": 0.67, "share_of_its_oxygens_on_Hf": 0.29}, "Sn": {"effective_coordination_number": 5.0, "oxygen_bond_angstrom": 2.038, "share_of_its_oxygens_on_Si": 0.55, "share_of_its_oxygens_on_Hf": 0.45}}, "Si_O_Si_bridges": 40, "oxygens_on_one_Si": 16, "O_O_bonds": 0}, "structure_from_the_learned_potentials": {"cell_angstrom": [10.5, 10.5, 29.0], "elements": "O O Si O Si Si Si O O O O Si O O O O O O O Si O Si O Si O Si Si O O Si O Si O O O O O Si O O Si O Si Si O O Si O O O O Si Si O O O Si O Si O O O O O O O O Si O Si Si O O O O O Hf O O Hf Hf Hf O O Hf O O O O O Hf O O Hf Hf Hf Hf O O O O O Hf O Hf O O O Hf O O O O O O O Hf Hf Hf Hf Hf O Hf Hf O O O O O O Hf O O Hf O O O Hf O O Hf O O O O Ca O O O O O O O Ca Ca O Sn Sn Sn O O Ca O Sn", "tags": "10101110010010010110101010010010010000111011101000000100111001110110001011212111111121122221121212111121122121122222111111212111111121111221111111111111111111111111", "positions_angstrom": [[3.708, 1.408, 9.88], [4.858, 1.587, 7.516], [5.036, 6.914, 9.401], [4.294, 5.002, 6.594], [9.34, 1.146, 11.041], [1.333, 2.35, 12.186], [8.273, 1.196, 15.719], [9.667, 4.363, 5.999], [8.791, 8.791, 8.142], [0.382, 1.228, 11.522], [9.619, 6.216, 7.662], [8.195, 3.984, 6.62], [4.176, 6.082, 10.513], [8.882, 0.385, 5.048], [7.023, 5.058, 6.263], [8.766, 2.553, 10.565], [2.601, 3.229, 5.783], [4.022, 10.084, 12.194], [5.309, 2.09, 12.321], [2.325, 1.642, 5.884], [3.375, 7.674, 12.743], [7.65, 1.052, 5.893], [1.797, 9.667, 13.528], [9.894, 7.629, 8.398], [5.973, 7.91, 10.353], [5.708, 5.776, 6.851], [1.197, 8.036, 6.123], [1.788, 8.82, 11.052], [0.794, 8.129, 7.72], [0.125, 5.529, 6.568], [6.281, 2.475, 9.617], [8.999, 10.402, 8.148], [2.305, 1.253, 7.487], [9.466, 9.245, 14.256], [0.942, 1.291, 5.141], [7.701, 0.554, 7.445], [5.988, 5.991, 8.439], [3.509, 1.893, 8.394], [7.164, 8.887, 12.593], [8.095, 6.725, 11.705], [4.076, 6.362, 12.175], [0.524, 9.231, 5.27], [6.718, 7.521, 11.829], [2.733, 9.106, 12.355], [3.186, 5.09, 12.567], [8.339, 3.732, 8.216], [0.39, 7.992, 11.292], [3.242, 3.494, 8.403], [4.696, 9.592, 6.96], [5.389, 7.23, 6.19], [7.774, 2.646, 5.84], [4.857, 0.524, 6.258], [4.173, 8.086, 6.867], [7.327, 4.638, 10.535], [3.883, 7.493, 8.361], [3.593, 0.827, 5.275], [7.629, 3.297, 9.647], [5.642, 6.549, 12.588], [8.424, 5.124, 11.64], [1.544, 5.079, 7.228], [6.196, 0.616, 5.36], [9.717, 8.963, 11.744], [2.366, 1.809, 13.281], [10.342, 7.364, 9.915], [0.556, 6.672, 5.502], [9.178, 0.245, 9.698], [0.742, 6.858, 12.438], [10.387, 0.167, 5.628], [2.803, 8.039, 6.006], [2.924, 4.26, 6.998], [8.696, 9.503, 12.871], [10.269, 0.291, 7.238], [4.99, 2.867, 20.667], [8.453, 1.074, 21.145], [6.038, 4.604, 22.129], [9.913, 2.873, 18.588], [1.763, 6.351, 23.106], [4.977, 6.347, 20.702], [10.086, 9.882, 18.425], [1.388, 6.329, 19.494], [6.594, 6.563, 17.36], [3.455, 1.239, 17.164], [4.708, 3.181, 17.166], [8.453, 8.131, 21.123], [9.448, 1.102, 22.883], [7.47, 4.576, 17.601], [0.447, 4.614, 19.991], [6.036, 1.104, 22.136], [8.234, 2.852, 23.23], [3.092, 8.102, 23.067], [6.926, 6.357, 21.51], [2.954, 4.601, 19.362], [2.424, 4.69, 15.477], [1.763, 9.848, 23.109], [4.036, 8.088, 21.229], [6.926, 2.853, 21.511], [1.452, 2.889, 19.452], [8.232, 6.346, 23.226], [1.989, 6.314, 17.567], [7.416, 6.464, 19.426], [7.432, 2.732, 19.484], [3.055, 7.923, 19.334], [9.45, 4.602, 22.871], [1.728, 8.369, 15.986], [6.562, 2.691, 17.635], [3.088, 1.1, 23.057], [0.011, 2.844, 22.167], [7.263, 10.462, 15.474], [6.926, 9.854, 21.514], [8.41, 4.608, 21.094], [2.507, 6.354, 21.273], [8.232, 9.848, 23.236], [0.01, 6.35, 22.17], [0.01, 9.848, 22.179], [6.036, 8.104, 22.138], [0.723, 4.597, 23.943], [4.004, 4.601, 21.207], [4.022, 1.117, 21.179], [0.755, 9.921, 15.14], [8.967, 4.634, 19.12], [3.261, 4.615, 17.208], [9.934, 4.672, 15.652], [9.448, 8.102, 22.879], [9.052, 8.151, 19.133], [3.09, 4.604, 23.055], [4.616, 6.13, 17.331], [5.523, 0.88, 17.872], [2.517, 9.831, 21.221], [2.087, 2.878, 17.531], [8.126, 1.178, 17.409], [3.333, 7.949, 17.334], [4.985, 9.842, 20.676], [0.723, 1.102, 23.952], [9.149, 1.064, 19.215], [5.342, 8.433, 17.147], [9.786, 1.191, 15.253], [7.924, 8.186, 17.39], [1.762, 2.849, 23.104], [0.722, 8.097, 23.951], [7.575, 9.886, 19.403], [1.563, 9.887, 19.39], [9.878, 6.357, 18.526], [0.515, 3.454, 13.121], [2.515, 2.877, 21.274], [0.566, 1.086, 19.978], [0.931, 2.912, 15.356], [6.993, 6.07, 15.499], [2.845, 9.866, 17.8], [3.028, 1.272, 19.351], [8.121, 4.447, 13.071], [1.952, 3.343, 11.03], [0.545, 8.147, 19.901], [4.433, 0.865, 15.412], [0.912, 6.303, 15.474], [4.382, 3.483, 10.791], [8.463, 0.547, 12.294], [8.127, 4.566, 15.014], [6.718, 9.856, 17.367], [4.191, 1.12, 13.535], [1.816, 0.855, 15.967], [7.47, 2.678, 15.588], [5.632, 0.568, 10.647], [9.9, 4.931, 11.048], [1.156, 4.973, 11.962]]}, "structure_after_r2SCAN": {"cell_angstrom": [10.5, 10.5, 29.0], "elements": "O O Si O Si Si Si O O O O Si O O O O O O O Si O Si O Si O Si Si O O Si O Si O O O O O Si O O Si O Si Si O O Si O O O O Si Si O O O Si O Si O O O O O O O O Si O Si Si O O O O O Hf O O Hf Hf Hf O O Hf O O O O O Hf O O Hf Hf Hf Hf O O O O O Hf O Hf O O O Hf O O O O O O O Hf Hf Hf Hf Hf O Hf Hf O O O O O O Hf O O Hf O O O Hf O O Hf O O O O Ca O O O O O O O Ca Ca O Sn Sn Sn O O Ca O Sn", "tags": "10101110010010010110101010010010010000111011101000000100111001110110001011212111111121122221121212111121122121122222111111212111111121111221111111111111111111111111", "positions_angstrom": [[3.67, 1.441, 9.9], [4.858, 1.587, 7.516], [4.969, 6.84, 9.384], [4.294, 5.002, 6.594], [9.259, 1.383, 10.939], [1.212, 2.59, 12.162], [7.033, 1.933, 15.264], [9.667, 4.363, 5.999], [8.791, 8.791, 8.142], [0.197, 1.39, 11.703], [9.619, 6.216, 7.662], [8.195, 3.984, 6.62], [4.08, 6.051, 10.518], [8.882, 0.385, 5.048], [7.023, 5.058, 6.263], [8.814, 2.839, 10.54], [2.601, 3.229, 5.783], [3.927, 10.148, 12.274], [5.326, 2.158, 12.541], [2.325, 1.642, 5.884], [3.069, 7.807, 12.483], [7.65, 1.052, 5.893], [1.588, 9.945, 13.433], [9.894, 7.629, 8.398], [5.862, 7.916, 10.255], [5.708, 5.776, 6.851], [1.197, 8.036, 6.123], [1.512, 9.094, 10.996], [0.794, 8.129, 7.72], [0.125, 5.529, 6.568], [6.238, 2.724, 9.791], [8.999, 10.402, 8.148], [2.305, 1.253, 7.487], [8.875, 9.587, 14.058], [0.942, 1.291, 5.141], [7.701, 0.554, 7.445], [5.988, 5.991, 8.439], [3.509, 1.893, 8.394], [6.777, 9.21, 12.311], [7.887, 6.959, 11.979], [3.886, 6.5, 12.128], [0.524, 9.231, 5.27], [6.473, 7.698, 11.767], [2.527, 9.323, 12.264], [3.119, 5.244, 12.769], [8.339, 3.732, 8.216], [0.181, 8.174, 11.297], [3.242, 3.494, 8.403], [4.696, 9.592, 6.96], [5.389, 7.23, 6.19], [7.774, 2.646, 5.84], [4.857, 0.524, 6.258], [4.173, 8.086, 6.867], [7.436, 4.968, 10.45], [3.883, 7.493, 8.361], [3.593, 0.827, 5.275], [7.599, 3.531, 9.68], [5.416, 6.775, 12.572], [8.203, 5.345, 11.829], [1.544, 5.079, 7.228], [6.196, 0.616, 5.36], [9.433, 9.14, 11.62], [2.612, 2.025, 12.643], [10.229, 7.385, 9.957], [0.556, 6.672, 5.502], [9.221, 0.435, 9.634], [0.494, 7.243, 12.621], [10.387, 0.167, 5.628], [2.803, 8.039, 6.006], [2.924, 4.26, 6.998], [8.299, 9.762, 12.571], [10.269, 0.291, 7.238], [3.739, 3.705, 20.226], [7.184, 1.941, 20.732], [4.767, 5.436, 21.703], [8.66, 3.674, 18.05], [0.492, 7.183, 22.68], [3.716, 7.179, 20.271], [8.802, 10.715, 18.087], [0.126, 7.136, 19.064], [5.332, 7.408, 16.991], [2.278, 2.012, 16.837], [3.446, 3.96, 16.588], [7.172, 8.918, 20.698], [8.177, 1.934, 22.458], [6.215, 5.376, 17.115], [-0.828, 5.409, 19.548], [4.766, 1.936, 21.71], [6.963, 3.684, 22.804], [1.822, 8.934, 22.641], [5.655, 7.189, 21.085], [1.722, 5.422, 18.884], [1.052, 5.6, 14.875], [0.492, 10.68, 22.684], [2.77, 8.917, 20.821], [5.656, 3.685, 21.085], [0.232, 3.726, 19.023], [6.961, 7.178, 22.8], [0.739, 7.097, 17.119], [6.129, 7.231, 18.98], [6.215, 3.602, 19.043], [1.781, 8.686, 18.954], [8.179, 5.434, 22.445], [0.54, 9.208, 15.74], [5.298, 3.491, 17.209], [1.818, 1.932, 22.631], [-1.259, 3.676, 21.742], [5.959, 11.23, 14.961], [5.656, 10.686, 21.088], [7.154, 5.44, 20.656], [1.236, 7.148, 20.852], [6.961, 10.68, 22.811], [-1.26, 7.182, 21.744], [-1.26, 10.68, 21.753], [4.765, 8.936, 21.712], [-0.548, 5.429, 23.518], [2.727, 5.436, 20.775], [2.767, 1.955, 20.765], [0.104, 10.669, 14.524], [7.725, 5.44, 18.658], [1.962, 5.44, 16.623], [8.686, 5.552, 15.578], [8.178, 8.934, 22.454], [7.785, 8.998, 18.718], [1.82, 5.436, 22.63], [3.356, 6.91, 16.756], [4.293, 1.759, 17.696], [1.258, 10.671, 20.807], [0.862, 3.726, 17.09], [6.825, 1.852, 16.965], [2.097, 8.747, 16.995], [3.707, 10.672, 20.264], [-0.548, 1.934, 23.527], [7.882, 1.906, 18.808], [4.104, 9.188, 17.012], [8.543, 1.84, 14.843], [6.636, 9.063, 16.98], [0.491, 3.681, 22.678], [-0.549, 8.929, 23.525], [6.302, 10.712, 19.048], [0.243, 10.709, 19.023], [8.605, 7.195, 18.134], [0.479, 3.408, 13.374], [1.261, 3.722, 20.852], [-0.706, 1.953, 19.571], [-0.596, 3.622, 15.357], [5.85, 6.97, 15.135], [1.553, 10.685, 17.505], [1.781, 2.158, 18.932], [7.48, 4.608, 13.098], [1.576, 3.808, 11.146], [-0.721, 8.953, 19.505], [3.43, 0.897, 15.465], [-0.524, 7.303, 14.996], [3.952, 3.448, 11.02], [8.138, 0.772, 11.976], [6.926, 5.374, 14.833], [5.36, 10.706, 16.97], [4.118, 1.161, 13.64], [0.826, 1.745, 15.453], [6.218, 3.427, 15.264], [5.694, 0.779, 10.804], [9.77, 5.152, 11.75], [1.031, 5.226, 12.673]]}, "run_times": ["melt and quench of 2 cells with the learned potential PET-MAD, 64 runs (164 atoms): 2,916 to 5,098 s each on 4 vCPUs (AMD EPYC, Intel Xeon).", "r²SCAN relaxation, 128 runs (164 atoms): 119 to 1,020 s each on 16 vCPUs (AMD EPYC, Intel Xeon).", "HSE06 single point, 2 runs (164 atoms): 821 to 843 s each on 16 vCPUs (Intel Xeon)."]}